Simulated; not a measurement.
{"formula": "AgZn6Al5", "space_group": "C2/m", "property": "plasma frequency and Fermi velocity", "method": {"name": "r²SCAN", "program": "The DFT code and BoltzTraP2 26.3.1", "known_error": "In our tests on 28 metals, its plasma frequencies missed the measured ones by 13% in the median and were mostly too high, most of all in the magnets Fe and FeSn, at 1.7 and 2.6 times the measured."}, "notes": ["BoltzTraP2 interpolated the bands from 15072 irreducible k-points. The sums over the Fermi surface are at 300 K, without spin–orbit coupling. The plasma frequency is Drude's, unscreened. All electrons are taken to have one mean free path λ, which isn't calculated. Correlations that make electrons heavier are left out."], "structure": {"cell": {"a": 9.057, "b": 8.528, "c": 4.844, "beta": 99.46}, "sites": [["Ag", "2a", 0, 0, 0], ["Zn", "4i", 0.2549, 0, 0.759], ["Zn", "8j", 0.2475, 0.3319, 0.7425], ["Al", "2d", 0, 0.5, 0.5], ["Al", "4g", 0, 0.3319, 0], ["Al", "4h", 0, 0.1644, 0.5]], "relaxed_in": "r²SCAN", "starting_structure": "a calculated one from the Alexandria database"}, "values": {"plasma_frequency_eV": 8.32, "rms_fermi_velocity_1e5_m_per_s": 12.2, "resistivity_times_mean_free_path_1e-16_ohm_m2": 9.16, "lowest_plasma_frequency_eV": 8.02, "highest_plasma_frequency_eV": 8.86, "resistivity_times_mean_free_path_along_best_axis_1e-16_ohm_m2": 8.44, "resistivity_times_mean_free_path_along_worst_axis_1e-16_ohm_m2": 9.61}, "ground_state": {"method": "r²SCAN", "program": "dft", "energy_above_hull_meV_per_atom": 47, "magnetic_order": "none"}, "notes_on_the_results": {"notes": ["The plasma frequency is 8.86 eV at 4° from [101], 8.05 at 24° from c and 8.02 along b, with a root mean square of 8.32. On their own k-mesh, these sums have 0.27 states per eV and atom at the Fermi level.", "The resistivity times λ is 8.44 × 10⁻¹⁶ Ω m² at 8° from [101], 9.53 at 26° from [10−1] and 9.61 along b, with a harmonic mean of 9.16."]}, "run_times": {"this_property": ["r²SCAN single point with band energies, 26 runs (12 atoms, 256 k-points): from 11 s (bands at 115 k-points) to 35 s (bands at 1,370 k-points) on 16 vCPUs (AMD EPYC), summing to 11 min.", "BoltzTraP2, band interpolation and Boltzmann transport, 4 runs (12 atoms): from 13 s (8 bands, 115 irreducible k-points) to 38 s (9 bands, 2,458 irreducible k-points) on 4 vCPUs (AMD EPYC), summing to 87 s.", "BoltzTraP2, band interpolation and Boltzmann transport, 2 runs (12 atoms, 9 bands): 2.9 min (7,456 irreducible k-points) and 14 min (15,072 irreducible k-points) on 32 vCPUs.", "Together these used 12 vCPU-hours."]}}